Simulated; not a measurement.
{"formula": "Ca2Pd2In", "space_group": "C2/c", "property": "surface energy and work function", "of": {"face": "(0 0 1)", "terminations": ["In, with Ca at 0.79 Å beneath it as cut", "Ca, with 2 Pd at 1.18 Å beneath it as cut"]}, "method": {"name": "r²SCAN on a slab", "program": "dft", "known_error": "In our r²SCAN tests, work functions were 0.2 eV too low on average and up to 0.7 (37 faces of 16 crystals), and five elements' mean surface energies within 21% of measurement; compounds' are untested."}, "notes": ["The surface stress is rough: in our test on one face of a metal, it went from 0.8 to 1.9 N/m with the mesh and the thickness.", "The cut breaks 13.8 Ca–In (3.41 to 3.46 Å), 13.8 Ca–Pd (3.12 to 3.17 Å), 10.3 Ca–Ca (3.66 to 3.79 Å) and 6.9 Pd–In (2.70 to 2.73 Å) bonds per nm², for the two new faces together.", "The slab's two sides differ, so its energy and stress are their means, and any pair of numbers is in the order of the terminations.", "The slab is bare and stoichiometric. A learned potential (PET-OMat) chose its cut and starting positions, from which r²SCAN relaxed it, with its middle held. A reconstruction may have been missed, and no other thickness was tried."], "values": {"mean_surface_energy_J_per_m2": 1.05, "work_function_eV": [3.6, 2.61], "mean_tensile_surface_stress_averaged_over_directions_N_per_m": 1.1, "outer_atoms_move_out_from_slab_middle_A": [{"In": -0.11}, {"Ca": -0.19}]}, "structure": {"cell": {"a": 10.15, "b": 5.73, "c": 8.159, "beta": 104.76}, "sites": [["Ca", "8f", 0.1489, 0.1472, 0.1494], ["Pd", "8f", 0.1337, 0.362, 0.5028], ["In", "4e", 0, 0.652, 0.25]], "relaxed_in": "r²SCAN", "starting_structure": "a calculated one from the Materials Project", "slab": {"atoms": 20, "thickness_A": 15.8, "surface_cell": {"a": 5.73, "b": 5.83, "gamma": 119.4}}}, "ground_state": {"method": "r²SCAN", "program": "dft", "energy_above_hull_meV_per_atom": 0, "magnetic_order": "none"}, "notes_on_the_results": {"notes": ["Another cut of this face gives 1.02 J/m²."]}, "run_times": {"this_property": ["The learned potential PET-OMat, first guess at the structure, which DFT may not use (10 atoms): 6 s on 4 vCPUs (AMD EPYC).", "The learned potential PET-OMat, screening and relaxations of candidate slabs, 4 runs (at most 112 atoms): from 39 s (1 face) to 3.0 min (15 faces) on 16 vCPUs (AMD EPYC), summing to 5.7 min.", "r²SCAN relaxation in a fixed cell, 5 runs (cell with vacuum): from 47 s to 1.9 min (both of those: 30 atoms, 35 k-points, 4 steps) on 16 vCPUs (AMD EPYC), summing to 6.3 min.", "r²SCAN single point, 9 runs: from 24 s (10 atoms, 900 k-points) to 2.9 min (40 atoms, 60 k-points, cell with vacuum) on 16 vCPUs (AMD EPYC), summing to 12 min.", "Together these used 6.4 vCPU-hours.", "These runs were for 5 cuts of its faces together."]}}